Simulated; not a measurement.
{"formula": "Sr2Zn(BO3)2", "space_group": "C2/m", "property": "dielectric response", "method": {"name": "r²SCAN perturbation theory, at 0 K", "program": "dft", "known_error": "In our tests against measurements, in r²SCAN, electronic permittivities of main-group and closed-shell compounds were typically 4% too high (65 crystals), and static ones under 20 were 4% off (85, mostly measured at room temperature)."}, "notes": ["The indices and the reflectance, at normal incidence, hold well below the gap and above the vibrations, and the polarisability is by Clausius and Mossotti's relation. A single permittivity is a mean over directions, and the single index and the reflectance follow from the mean electronic permittivity. The principal indices are listed lowest first, and the birefringence is their spread.", "Tensors have x along a and y in the plane of a and b, and a Born tensor is that of the atom at its site's listed position, with a row for each direction of the field. An element's sites are numbered in the structure's order.", "The listed frequencies are harmonic, at Γ and transverse, with each degenerate set given once. Stability away from Γ wasn't calculated.", "The remaining notes are on the crystal's structure and ground state.", "The gap in r²SCAN is typically 20 to 30% too narrow, by our tests."], "structure": {"cell": {"a": 9.151, "b": 5.118, "c": 6.075, "beta": 117.88}, "sites": [["Sr", "4i", 0.2071, 0, 0.6866], ["Zn", "2a", 0, 0, 0], ["B", "4i", 0.4432, 0, 0.2366], ["O", "4i", 0.2772, 0, 0.1628], ["O", "8j", 0.0299, 0.2677, 0.2727]], "relaxed_in": "r²SCAN", "starting_structure": "a calculated one from the Open Quantum Materials Database"}, "values": {"static_permittivity": 11.8, "electronic_permittivity": 3.2, "ionic_permittivity": 8.61, "refractive_index": 1.79, "principal_refractive_indices": [1.735, 1.814, 1.816], "birefringence": 0.08, "reflectance_below_the_gap": 0.08, "electronic_polarisability_Å3_per_formula_unit": 12.7, "static_permittivity_tensor": [[14.3, 0, 0.57], [0, 11.3, 0], [0.57, 0, 9.77]], "electronic_permittivity_tensor": [[3.27, 0, 0.07], [0, 3.3, 0], [0.07, 0, 3.03]], "born_charges_e": [{"site": "Sr", "mean": 2.52, "tensor": [[2.56, 0, 0.04], [0, 2.55, 0], [0, 0, 2.45]]}, {"site": "Zn", "mean": 2.4, "tensor": [[2.44, 0, -0.11], [0, 2.47, 0], [-0.01, 0, 2.29]]}, {"site": "B", "mean": 2.01, "tensor": [[2.57, 0, 0.6], [0, 2.72, 0], [0.51, 0, 0.74]]}, {"site": "O1", "mean": -1.88, "tensor": [[-2.55, 0, -0.48], [0, -1.63, 0], [-0.42, 0, -1.46]]}, {"site": "O2", "mean": -1.93, "tensor": [[-1.9, 0.36, -0.05], [0.35, -2.44, 0.04], [-0.04, 0.05, -1.44]]}], "infrared_active_frequencies_cm-1": [122, 152, 165, 195, 205, 238, 241, 282, 342, 568, 605, 734, 934, 1209, 1265], "permittivity_that_each_adds": [1.48, 0.4, 1.36, 0.78, 1.86, 0.56, 1.15, 0.35, 0.12, 0.01, 0.02, 0.08, 0.0, 0.23, 0.21], "other_optical_frequencies_cm-1": [111, 121, 148, 159, 207, 212, 226, 259, 348, 573, 589, 786, 943, 1171, 1254], "highest_polar_longitudinal_frequency_cm-1": 1387}, "ground_state": {"method": "r²SCAN", "program": "dft", "energy_above_hull_meV_per_atom": 10, "magnetic_order": "none"}, "notes_on_the_results": {"notes": ["Of the 8.61 that the ions add to the mean permittivity, 1.86 comes from the vibration at 205 cm⁻¹ (kinetic energy 49% O and 40% Sr), 1.48 from that at 122 cm⁻¹ (79% Zn) and 1.36 from that at 165 cm⁻¹ (50% Sr, 27% O and 18% Zn). The polar vibrations' mean frequency, weighted by what each adds and taken over inverse squares, is 179 cm⁻¹.", "The lowest optical vibration's kinetic energy is 53% Sr and 44% O, and the highest one's 75% B and 25% O.", "The structure's symmetry forbids piezoelectricity."]}, "run_times": {"this_property": ["r²SCAN DFPT Γ-point phonons, permittivity and Born charges with their ground state (11 atoms, 72 k-points, further k-points of its own for the field's response): 17 s on 16 vCPUs (Intel Xeon)."]}}